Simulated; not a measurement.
{"formula": "YAuSnSeS2", "space_group": "Cmcm", "property": "band gap under pressure", "method": {"name": "r²SCAN+rVV10, from cells of slightly less and more volume with the shape and atoms relaxed, at 0 K", "program": "dft", "known_error": "In our tests of r²SCAN on nine mostly stiff crystals without moments, the gap's dE/d ln V was on average 1.0 eV from the measured one and its dE/dP 7 meV per GPa, though a soft crystal's error per GPa can be many times that."}, "notes": ["The slopes leave out spin–orbit coupling, which can change them."], "caution": "Some of these results are doubtful; see the notes after them.", "values": {"gap_slope_with_pressure_meV_per_GPa": -133, "gap_slope_with_log_volume_eV": 5.96, "least_direct_gap_slope_with_log_volume_eV": 3.33, "hydrostatic_bulk_modulus_GPa": 44.9}, "structure": {"cell": {"a": 4.072, "b": 14.024, "c": 10.43}, "sites": [["Y", "4a", 0, 0, 0], ["Au", "4c", 0, 0.3531, 0.25], ["Sn", "4c", 0, 0.7028, 0.25], ["Se", "4c", 0, 0.0676, 0.25], ["S", "8f", 0, 0.3684, 0.0257]], "relaxed_in": "r²SCAN+rVV10", "starting_structure": "a calculated one from the Open Quantum Materials Database"}, "ground_state": {"method": "r²SCAN+rVV10", "program": "dft", "energy_above_hull_meV_per_atom": 112, "band_gap_eV": 0.65, "band_gap_with_spin_orbit_eV": 0.58, "magnetic_order": "none"}, "notes_on_the_results": {"notes": ["With 2% less and more volume (steps of 0.02 in ln V), and the shape and atoms relaxed, the pressure changes by +0.94 and −0.86 GPa, which is a bulk modulus of 44.9 GPa. Each 1% of volume changes a by 0.27%, b by 0.58% and c by 0.16%.", "The r²SCAN+rVV10 gap changes by −119 meV when squeezed and by +119 meV when stretched, so dE/d ln V is 5.96 eV and dE/dP is −132.8 meV per GPa.", "The least direct gap changes by −64 meV when squeezed and by +69 meV when stretched, so its dE/d ln V is 3.33 eV and its dE/dP is −74.1 meV per GPa.", "Its elastic constants didn't settle whether the structure is mechanically stable, and these results are for it with its symmetry kept.", "The remaining notes are on the crystal's structure and ground state.", "At its size, the gap in r²SCAN+rVV10 is typically 20 to 40% too narrow, by our tests, and can be under half the real one."]}, "run_times": {"this_property": ["r²SCAN+rVV10 relaxation in a fixed cell, 6 runs (12 atoms, 144 k-points): from 14 s (3 steps) to 30 s (5 steps) on 16 vCPUs (Intel Xeon), summing to 2.4 min.", "r²SCAN+rVV10 single point with band energies, 3 runs (12 atoms, 96 k-points): from 7 s (bands at 31 k-points) to 13 s (bands at 54 k-points) on 16 vCPUs (Intel Xeon), summing to 28 s.", "Together these used 46 vCPU-minutes."]}}